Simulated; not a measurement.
{"formula": "MgNi2Al", "space_group": "P4/mmm", "property": "relaxed structure and formation energy", "method": {"name": "r²SCAN", "program": "dft", "known_error": "On alloys and other crystals with few anions or none in our tests, it missed measured formation enthalpies by 0.05 eV per atom and volumes by 1.5% on average. Its competing phases and elements may have used any of our builds. Put on one zero, their energies agreed within 0.13 meV per atom in nine of ten, but about one magnetic run in fifty ended in another state."}, "notes": ["A learned potential took the relaxation's first steps, and DFT finished it. No distortion of lower symmetry was looked for, except any that an order of spins or orbitals brings, so the crystal may be unstable against one.", "The hull is built from a list of measured and predicted phases of these elements, in the same method. Most of those were relaxed by a learned potential and then loosely by DFT, which in a few left the potential's cell as it was.", "In our tests the cohesive energies of 22 transition metals missed by 0.4 eV per atom on average, and a compound carries its elements' errors in proportion.", "The states at the Fermi level are averaged over about 0.1 eV.", "The formation energy is relative to hcp Mg, ferromagnetic fcc Ni and fcc Al."], "caution": "Some of these results are doubtful; see the notes after them.", "structure": {"cell": {"a": 2.873, "c": 6.17}, "sites": [["Mg", "1a", 0, 0, 0], ["Ni", "2h", 0.5, 0.5, 0.2771], ["Al", "1b", 0, 0, 0.5]], "relaxed_in": "r²SCAN", "before_relaxation": {"source": "a calculated one from the Alexandria database", "space_group": "P4/mmm", "cell": {"a": 2.91, "c": 6.197}, "sites": [["Mg", "1a", 0, 0, 0], ["Ni", "2h", 0.5, 0.5, 0.2769], ["Al", "1b", 0, 0, 0.5]]}}, "values": {"formation_energy_eV_per_atom": -0.413, "energy_above_hull_meV_per_atom": 15, "cohesive_energy_eV_per_atom": 4.07, "band_gap_eV": 0.0, "states_at_fermi_level_per_eV_per_atom": 0.54, "unenhanced_sommerfeld_coefficient_mJ_per_K2_per_mol_of_atoms": 1.28, "density_g_per_cm3": 5.5, "volume_Å3_per_atom": 12.73, "magnetic_order": "none", "dimensions_of_bonding": 3, "is_polar": false, "nearest_neighbours_Å": {"Ni–Al": 2.45, "Mg–Ni": 2.66}, "neighbours": {"Mg": "8 Ni at 2.66 Å and 4 Mg at 2.87 Å", "Ni": "4 Al at 2.45 Å, 4 Mg at 2.66 Å and 5 Ni (1 at 2.75 and 4 at 2.87 Å)", "Al": "8 Ni at 2.45 Å and 4 Al at 2.87 Å"}, "shortest_distances_of_other_pairs_Å": {"Mg–Al": 3.08}, "lowest_mixture_of_other_formulas": [{"formula": "Mg2Ni3Al", "space_group": "P6_3/mmc", "share_of_atoms": 0.75, "formation_energy_eV_per_atom": -0.345, "structure_is_from": "OQMD"}, {"formula": "NiAl", "space_group": "Pm-3m", "share_of_atoms": 0.25, "formation_energy_eV_per_atom": -0.676, "structure_is_from": "the Materials Project"}], "energy_above_that_mixture_meV_per_atom": 15}, "notes_on_the_results": {"notes": ["Learned potentials relaxed some other structures of this formula and put them higher, and DFT didn't calculate them, so one may still be lower. The nearest is in space group Fm-3m, and is estimated to lie about 15 meV per atom higher.", "The relaxed crystal is itself among the listed phases, one from Alexandria.", "No lower state came from starting with parallel or opposed spins."]}, "run_times": {"relaxation_and_ground_state": ["The learned potential PET-OMat, first guess at the structure, which DFT may not use (4 atoms): 11 s on 4 vCPUs (AMD EPYC).", "r²SCAN single point, 10 runs: from 5 s (4 atoms, 576 k-points, light settings) to 11 s (8 atoms, 288 k-points, spin-polarised, light settings) on 4 vCPUs (AMD EPYC), summing to 78 s.", "r²SCAN relaxation (4 atoms, 726 k-points, 7 steps): 10 s on 4 vCPUs (AMD EPYC).", "r²SCAN relaxation (4 atoms, 4,046 k-points, 6 steps): 11 s on 16 vCPUs (AMD EPYC).", "r²SCAN single point with band energies (4 atoms, 968 k-points, bands at 378 k-points): 9 s on 4 vCPUs (AMD EPYC).", "Together these used 10 vCPU-minutes."]}}